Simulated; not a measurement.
{"formula": "Ni5ZnTe", "space_group": "P4/mmm", "property": "orbital make-up of the electronic states", "method": {"name": "r²SCAN, with Löwdin's projections of the states", "program": "our DFT code", "known_error": "In our tests on 61 crystals, our DFT code and VASP agreed within 0.05 eV on a centre and 1 point on a share nine times in ten, but another choice of orbitals often changes a share by 10 to 60% of itself, and typically moves a centre by 0.1 eV, or by 0.3 for an early metal's d and 0.7 for a metal's p."}, "notes": ["Our DFT code projects the states on free atoms' orbitals, made orthogonal by Löwdin's method, and our own script averages over energy, so counts and shares are approximate.", "A shell's centre is the mean energy of the middle 80% of its filled states, over all its element's atoms, and its marks are the means around their 10% and 90% points. Its count includes its share of the bonds, so a formally empty shell has one too.", "In our tests against measurement (in arXiv:1505.05245 and arXiv:2007.11150), r²SCAN put the d states of Zn and Cd 1.6 to 3.2 eV too high.", "Energies are from the Fermi level, and states are counted down to −12 eV, or −17 for Zn 3d, Te 5s and Te 5p. A shell may have gaps between its marks, so its centre is a mean and needn't be a level. Weight in a distant band can pull a mark far out, and the centre too.", "Densities of states are of both spins, and are converged to about 5%, except beside narrow peaks and in dips. Those at the Fermi level are averaged over about 0.1 eV, so beside a steep edge they take in its tail.", "The rest of the states lies in shells that aren't named, such as most elements' outer s, or in no orbital, as between the atoms. Most metals' empty p shells aren't projected on, so their neighbours' counts and shares take in part of that weight.", "These states are calculated without spin–orbit coupling, which would split Te 5p."], "structure": {"cell": {"a": 3.619, "c": 6.918}, "sites": [["Ni", "1a", 0, 0, 0], ["Ni", "4i", 0, 0.5, 0.2453], ["Zn", "1c", 0.5, 0.5, 0], ["Te", "1b", 0, 0, 0.5]], "relaxed_in": "r²SCAN", "starting_structure": "a calculated one from the Alexandria database"}, "values": {"filled_shells": {"Ni 3d": {"electrons_per_atom": 9.0, "centre_eV": -1.77, "lower_mark_eV": -3.5, "upper_mark_eV": -0.6}, "Zn 3d": {"electrons_per_atom": 10.0, "centre_eV": -7.14, "lower_mark_eV": -7.3, "upper_mark_eV": -6.4}, "Te 5s": {"electrons_per_atom": 1.7, "centre_eV": -13.12, "lower_mark_eV": -14.0, "upper_mark_eV": -7.8}, "Te 5p": {"electrons_per_atom": 4.3, "centre_eV": -5.25, "lower_mark_eV": -7.2, "upper_mark_eV": -1.9}}, "states_at_the_fermi_level_per_eV_per_atom": 0.38, "mean_states_per_eV_per_atom_in_ranges_from_the_fermi_level": {"−1.5 to 0 eV": 2.03, "−0.3 to 0 eV": 0.86, "0 to 0.3 eV": 0.34, "0 to 1.5 eV": 0.47}, "shares_at_the_fermi_level_percent": {"Ni 3d": 84, "Te 5p": 7, "the rest": 9}, "states_at_the_fermi_level_per_eV_per_atom_of_its_element": {"Ni 3d": 0.45, "Zn 3d": 0.006, "Te 5s": 0.012, "Te 5p": 0.18}}, "ground_state": {"method": "r²SCAN", "program": "our DFT code", "energy_above_hull_meV_per_atom": 104, "magnetic_order": "none"}, "notes_on_the_results": {"notes": ["Within 1.5 eV of the Fermi level the density of states, per eV and atom and averaged over about 0.1 eV, is highest (3.33) at −1.00 eV. It stays above half of that from −1.48 to −0.63 eV. Within 1.5 eV of the Fermi level it is lowest (0.28) at +0.10 eV."]}, "run_times": {"this_property": ["Our DFT code, r²SCAN single point with density of states (7 atoms, 500 k-points, 3,240-point k-mesh for the density of states): 54 s on 4 vCPUs (AMD EPYC)."]}}